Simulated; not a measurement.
{"material": "amorphous SiO₂/largely crystalline HfO₂ with an oxide layer of 75% Al and 25% Po", "family": "dipole layers between amorphous silica and largely crystalline hafnia", "design": {"dopant": "Po", "codopant": "Al", "share": 75}, "added_cations_1e14_per_cm2": {"Al": 5.44, "Po": 1.81}, "method": "Learned potentials made this structure. NEP89 quenched the two films, and PET-MAD relaxed them, and then, with every mass set to 25 u, melted the middle of the stack at 5000 K, held it at 3200 K for 4.5 ps, cooled it to 1400 K in 9 ps and then to 100 K, and relaxed it. r²SCAN at 500 eV (PAW, Γ point, dipole correction) then relaxed it for up to 12 steps, towards 0.12 eV/Å. Atoms tagged 0 stayed where the potentials put them, and those tagged 2 moved as one body. The undoped stacks' and crystalline oxides' values were calculated beforehand in the DFT code, with the same PAW files. A threshold shift is the vacuum step of a blank, which is the same stack with a layer of HfO₂, less this stack's.", "check_against_measurements": "This method missed its check: for six elements, differences between mean shifts were 0.32 V off, where 0.25 was allowed and predicting no change gives 0.44. That supports a large change's direction, and not its size. The other quantities are unchecked. Measured with Al alone, in other stacks: +40 mV for each 10¹⁴/cm² (Suarez-Segovia et al., IEEE Electron Device Letters), and +0.12 V for 0.56 nm of its oxide (Zheng et al., IEEE Transactions on Electron Devices, 2022). No measured shift was compared for Po.", "limits": "There is no silicon channel, gate metal or fixed charge, and the layer was put at the interface by hand. The potentials have no explicit long-range electrostatics. PET-MAD's energies favour large dipoles more than r²SCAN's do, so it probably exaggerates differences between layers. The slab's free faces can set its gap. The melt's height is fixed by an assumed volume for each oxide, which the added thickness mostly repeats.", "note": "This is one small glass. Its step scatters from glass to glass by 0.6 to 1.2 V, depending on the layer, so only the mean of many is a prediction. A state's shares are as the DFT code divides it among the atoms, and another division would give other shares.", "zero_of_the_shifts": "The blank only adds HfO₂ to HfO₂, which should shift nothing, yet its vacuum step lies 0.26 ± 0.05 V from that of the stack with no layer, for an unknown cause. So the zero of these shifts is unsure by about that much, and those from the blank were mostly more negative than the measured ones.", "threshold_shift_of_all_cells_V": {"mean": -0.368, "standard_error": 0.079, "cells": 126, "mean_from_the_stack_with_no_layer": -0.106}, "r2SCAN": {"vacuum_step_hafnia_less_silica_eV": -0.775, "slab_gap_eV": 2.531, "highest_filled_state_shares": {"O": 0.96, "Si": 0.0, "Hf": 0.04, "Al": 0.0, "Po": 0.0}, "lowest_empty_state_shares": {"O": 0.45, "Si": 0.01, "Hf": 0.02, "Al": 0.01, "Po": 0.5}, "threshold_shift_V": -0.75, "largest_force_left_eV_per_angstrom": 0.11, "dopants": {"Al": {"effective_coordination_number": 3.87, "oxygen_bond_angstrom": 1.768, "share_of_its_oxygens_on_Si": 0.5, "share_of_its_oxygens_on_Hf": 0.22}, "Po": {"effective_coordination_number": 3.74, "oxygen_bond_angstrom": 2.116, "share_of_its_oxygens_on_Si": 0.38, "share_of_its_oxygens_on_Hf": 0.25}}, "Si_O_Si_bridges": 40, "oxygens_on_one_Si": 16, "O_O_bonds": 0}, "structure_from_the_learned_potentials": {"cell_angstrom": [10.5, 10.5, 29.0], "elements": "O Si Si O O O Si O O O O Si O Si Si O Si Si O O O Si Si O O O O O O O O O Si O O O Si Si O O O Si O O O O Si O Si O Si O O O O Si O O Si Si O O Si Si O O Si O Si O O O Hf O O Hf O O Hf O O O Hf Hf Hf O O Hf O O Hf O O Hf O O O Hf O O O O O O Hf Hf O O O O O O O O O O O Hf Hf O O O O O O Hf Hf O O Hf O O Hf Hf Hf O O O O Hf O Hf Hf Hf O O Al O Po Al O O O Al Al Al O Po Al O O O O O O", "tags": "110111100111101011111011101101111001010000000011000001100111110010010000122122112221122122111222111111122111211212221221112122122211222221111221111111111111111111111", "positions_angstrom": [[1.116, 2.333, 9.751], [1.71, 7.93, 9.524], [0.545, 3.571, 8.95], [8.322, 4.241, 13.886], [0.099, 4.655, 10.064], [5.978, 1.514, 10.262], [3.343, 1.752, 11.434], [4.433, 6.752, 5.364], [5.133, 9.379, 5.859], [10.39, 0.218, 10.65], [4.873, 5.533, 9.617], [10.067, 6.065, 10.614], [1.382, 1.86, 14.372], [8.955, 9.348, 7.0], [5.571, 8.759, 11.7], [5.259, 4.156, 5.419], [7.909, 8.791, 11.77], [7.217, 2.464, 10.615], [6.751, 7.646, 11.462], [5.247, 9.438, 10.302], [5.789, 4.596, 12.72], [8.358, 6.497, 8.254], [8.929, 8.507, 15.694], [1.871, 1.253, 11.882], [9.314, 9.993, 15.163], [4.256, 7.725, 7.801], [8.679, 6.392, 9.837], [0.334, 7.44, 10.218], [6.817, 6.023, 8.177], [3.97, 1.475, 12.954], [6.684, 9.681, 12.643], [4.442, 8.477, 12.8], [5.074, 0.385, 9.584], [9.848, 2.943, 7.976], [9.446, 10.3, 8.214], [9.832, 7.319, 14.958], [4.066, 5.213, 5.798], [0.547, 1.615, 11.106], [5.896, 3.523, 7.83], [5.955, 1.586, 5.904], [10.474, 4.151, 5.687], [6.244, 3.152, 6.284], [1.408, 8.662, 8.037], [2.59, 8.597, 5.796], [10.284, 9.016, 6.074], [8.441, 7.936, 7.574], [3.043, 2.08, 14.211], [8.446, 1.689, 9.888], [6.064, 0.06, 6.518], [7.864, 3.404, 6.097], [1.165, 8.214, 6.504], [2.559, 4.74, 5.35], [1.379, 4.453, 7.853], [8.107, 9.583, 10.38], [10.082, 2.53, 12.04], [1.242, 4.994, 6.301], [0.971, 6.608, 6.333], [2.436, 6.499, 9.23], [6.857, 3.596, 13.378], [9.074, 0.202, 9.728], [3.621, 0.885, 10.075], [7.022, 3.97, 10.026], [9.262, 3.897, 6.762], [3.867, 6.323, 8.59], [2.605, 8.512, 10.729], [5.434, 0.229, 8.018], [4.122, 8.143, 6.203], [9.174, 8.503, 12.623], [6.134, 4.733, 8.891], [9.126, 5.378, 7.404], [7.634, 10.082, 6.361], [3.843, 5.244, 7.396], [0.231, 0.723, 15.761], [5.605, 7.687, 21.834], [5.603, 10.41, 21.64], [5.752, 1.891, 19.303], [9.104, 7.686, 21.832], [7.356, 5.2, 23.595], [5.912, 9.328, 14.69], [1.524, 7.148, 17.375], [9.107, 10.41, 21.64], [0.354, 2.76, 23.645], [9.104, 3.907, 23.222], [9.168, 7.298, 19.162], [4.025, 0.18, 17.115], [3.853, 5.201, 23.595], [9.102, 2.436, 21.832], [3.7, 7.274, 17.018], [3.853, 8.009, 23.647], [7.354, 2.759, 23.65], [9.236, 0.145, 19.516], [7.541, 1.224, 19.965], [7.297, 6.659, 19.941], [9.106, 9.156, 23.224], [0.355, 8.008, 23.646], [0.355, 10.451, 23.597], [3.651, 5.456, 17.904], [2.144, 5.423, 19.392], [10.078, 5.942, 12.246], [5.09, 1.989, 17.426], [1.162, 3.802, 18.621], [3.496, 3.917, 19.799], [7.89, 9.031, 19.316], [0.353, 5.201, 23.595], [2.105, 3.906, 23.221], [5.185, 5.32, 19.33], [3.771, 6.641, 20.11], [3.71, 6.465, 15.278], [7.354, 10.449, 23.597], [5.505, 10.224, 18.585], [1.053, 5.377, 15.095], [9.106, 5.16, 21.637], [3.94, 1.392, 20.044], [2.105, 10.409, 21.64], [5.605, 5.161, 21.639], [5.605, 2.436, 21.834], [5.495, 7.234, 18.182], [5.605, 3.907, 23.222], [7.354, 6.572, 22.121], [4.433, 8.994, 15.944], [7.697, 2.499, 17.124], [0.311, 6.373, 19.928], [2.105, 2.435, 21.832], [9.487, 8.116, 17.21], [3.854, 2.76, 23.648], [3.854, 1.32, 22.123], [2.159, 2.235, 19.477], [7.355, 8.008, 23.649], [2.103, 5.16, 21.638], [2.105, 9.156, 23.222], [10.087, 0.428, 17.678], [7.363, 8.239, 15.41], [0.353, 6.571, 22.121], [5.605, 9.157, 23.224], [0.353, 1.32, 22.122], [2.104, 7.687, 21.83], [3.854, 10.45, 23.598], [6.284, 0.392, 15.648], [0.339, 1.391, 20.034], [1.241, 9.288, 17.957], [3.604, 1.32, 15.489], [7.353, 1.321, 22.123], [3.854, 6.572, 22.121], [5.98, 8.58, 19.56], [6.198, 2.968, 14.684], [10.429, 8.949, 19.516], [0.24, 6.434, 16.298], [9.531, 5.57, 17.396], [9.364, 3.489, 17.756], [4.106, 4.432, 12.376], [1.439, 9.747, 16.049], [3.572, 3.316, 11.167], [10.152, 2.864, 15.964], [10.384, 7.419, 13.238], [2.653, 5.53, 14.334], [6.324, 2.08, 16.124], [3.171, 8.976, 18.197], [10.298, 3.728, 13.762], [2.857, 7.713, 12.306], [7.304, 2.52, 12.221], [3.185, 3.756, 13.953], [6.333, 3.77, 19.182], [1.527, 7.814, 13.364], [3.149, 5.917, 12.591], [2.252, 0.866, 18.0]]}, "structure_after_r2SCAN": {"cell_angstrom": [10.5, 10.5, 29.0], "elements": "O Si Si O O O Si O O O O Si O Si Si O Si Si O O O Si Si O O O O O O O O O Si O O O Si Si O O O Si O O O O Si O Si O Si O O O O Si O O Si Si O O Si Si O O Si O Si O O O Hf O O Hf O O Hf O O O Hf Hf Hf O O Hf O O Hf O O Hf O O O Hf O O O O O O Hf Hf O O O O O O O O O O O Hf Hf O O O O O O Hf Hf O O Hf O O Hf Hf Hf O O O O Hf O Hf Hf Hf O O Al O Po Al O O O Al Al Al O Po Al O O O O O O", "tags": "110111100111101011111011101101111001010000000011000001100111110010010000122122112221122122111222111111122111211212221221112122122211222221111221111111111111111111111", "positions_angstrom": [[1.091, 2.325, 9.754], [1.737, 7.964, 9.499], [0.545, 3.571, 8.95], [8.422, 4.515, 13.625], [0.11, 4.665, 10.072], [6.048, 1.545, 10.27], [3.347, 1.94, 11.302], [4.433, 6.752, 5.364], [5.133, 9.379, 5.859], [10.402, 0.194, 10.683], [4.872, 5.526, 9.624], [10.113, 6.109, 10.573], [1.636, 2.125, 14.261], [8.955, 9.348, 7.0], [5.543, 8.898, 11.684], [5.259, 4.156, 5.419], [7.87, 8.805, 11.67], [7.281, 2.5, 10.607], [6.655, 7.723, 11.415], [5.186, 9.557, 10.291], [5.856, 4.779, 12.442], [8.358, 6.497, 8.254], [9.081, 8.731, 15.582], [1.975, 1.23, 11.804], [9.539, 10.147, 14.935], [4.256, 7.725, 7.801], [8.697, 6.409, 9.841], [0.348, 7.487, 10.169], [6.817, 6.023, 8.177], [4.115, 1.747, 12.754], [6.736, 9.807, 12.527], [4.416, 8.707, 12.778], [5.087, 0.487, 9.557], [9.848, 2.943, 7.976], [9.446, 10.3, 8.214], [9.946, 7.495, 14.884], [4.066, 5.213, 5.798], [0.591, 1.585, 11.126], [5.896, 3.523, 7.83], [5.955, 1.586, 5.904], [10.474, 4.151, 5.687], [6.244, 3.152, 6.284], [1.408, 8.662, 8.037], [2.59, 8.597, 5.796], [10.284, 9.016, 6.074], [8.441, 7.936, 7.574], [3.262, 2.338, 14.066], [8.516, 1.706, 9.916], [6.064, 0.06, 6.518], [7.864, 3.404, 6.097], [1.165, 8.214, 6.504], [2.559, 4.74, 5.35], [1.379, 4.453, 7.853], [8.104, 9.574, 10.282], [10.178, 2.498, 12.114], [1.242, 4.994, 6.301], [0.971, 6.608, 6.333], [2.448, 6.513, 9.251], [6.929, 3.864, 13.218], [9.106, 0.208, 9.727], [3.663, 1.128, 9.922], [7.089, 3.985, 9.971], [9.262, 3.897, 6.762], [3.867, 6.323, 8.59], [2.631, 8.627, 10.64], [5.434, 0.229, 8.018], [4.122, 8.143, 6.203], [9.12, 8.479, 12.518], [6.134, 4.733, 8.891], [9.126, 5.378, 7.404], [7.634, 10.082, 6.361], [3.843, 5.244, 7.396], [0.39, 0.967, 15.504], [5.76, 8.108, 21.605], [5.758, 10.831, 21.412], [5.899, 2.354, 19.117], [9.259, 8.107, 21.604], [7.511, 5.621, 23.367], [6.138, 9.728, 14.617], [1.683, 7.438, 17.169], [9.262, 10.83, 21.412], [0.508, 3.18, 23.417], [9.259, 4.328, 22.994], [9.305, 7.759, 19.094], [4.13, 0.56, 17.018], [4.008, 5.622, 23.367], [9.257, 2.856, 21.604], [3.87, 7.658, 16.821], [4.008, 8.43, 23.419], [7.509, 3.18, 23.422], [9.373, 0.58, 19.293], [7.691, 1.669, 19.742], [7.407, 7.042, 19.728], [9.26, 9.577, 22.995], [0.51, 8.429, 23.418], [0.51, 10.872, 23.369], [3.901, 5.858, 17.711], [2.35, 5.804, 19.164], [10.228, 6.029, 12.212], [5.223, 2.367, 17.244], [1.344, 4.196, 18.359], [3.636, 4.299, 19.599], [8.015, 9.46, 19.212], [0.508, 5.622, 23.367], [2.26, 4.327, 22.993], [5.454, 5.823, 19.14], [3.937, 7.059, 19.886], [3.826, 6.804, 15.099], [7.509, 10.87, 23.369], [5.659, 10.651, 18.405], [1.223, 5.561, 14.903], [9.261, 5.581, 21.409], [4.083, 1.784, 19.814], [2.26, 10.83, 21.412], [5.76, 5.582, 21.411], [5.76, 2.856, 21.606], [5.666, 7.708, 17.985], [5.76, 4.328, 22.994], [7.509, 6.992, 21.893], [4.657, 9.398, 15.85], [7.825, 2.932, 16.996], [0.479, 6.795, 19.694], [2.26, 2.856, 21.604], [9.608, 8.444, 17.125], [4.009, 3.18, 23.42], [4.009, 1.741, 21.895], [2.309, 2.643, 19.27], [7.51, 8.429, 23.421], [2.258, 5.581, 21.41], [2.26, 9.577, 22.994], [10.22, 0.776, 17.42], [7.504, 8.525, 15.322], [0.508, 6.992, 21.892], [5.76, 9.578, 22.995], [0.508, 1.741, 21.894], [2.259, 8.108, 21.602], [4.009, 10.871, 23.37], [6.682, 0.801, 15.435], [0.457, 1.837, 19.793], [1.365, 9.598, 17.775], [3.926, 1.57, 15.281], [7.508, 1.742, 21.895], [4.009, 6.992, 21.893], [6.093, 9.04, 19.394], [6.277, 3.409, 14.588], [10.572, 9.401, 19.366], [0.45, 6.608, 16.127], [9.68, 5.744, 17.081], [9.585, 3.748, 17.502], [4.155, 4.667, 12.152], [1.658, 10.067, 15.883], [3.415, 3.529, 11.059], [10.184, 3.075, 15.63], [10.438, 7.576, 13.151], [2.86, 5.712, 14.233], [6.478, 2.458, 15.977], [3.287, 9.325, 18.05], [10.375, 3.995, 13.576], [2.876, 7.941, 12.258], [7.368, 2.64, 12.205], [3.406, 4.007, 13.823], [6.489, 4.216, 18.959], [1.517, 8.132, 13.237], [3.205, 6.146, 12.476], [2.36, 1.25, 17.802]]}, "run_times": ["melt and quench of 2 cells with the learned potential PET-MAD, 64 runs (165 atoms): 3,810 to 7,407 s each on 4 vCPUs (AMD EPYC).", "r²SCAN relaxation, 127 runs (165 atoms): 298 to 1,766 s each on 16 vCPUs (AMD EPYC, Intel Xeon).", "HSE06 single point, 4 runs (165 atoms): 636 to 881 s each on 16 vCPUs (AMD EPYC, Intel Xeon)."]}